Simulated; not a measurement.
{"formula": "VCrNi6", "space_group": "Pmm2", "property": "magnetic ground state among collinear orders", "method": {"name": "r²SCAN", "program": "dft", "known_error": "On metals of V to Ni other than oxides and halides in our tests, it told rightly whether a magnet has a net moment or is an antiferromagnet in 82 of 96, made strong magnets' net moments 14% too large on average, and gave moments to 13 of 22 that have no magnetic order. Its competing phases and elements may have used any of our builds. Put on one zero, their energies agreed within 0.13 meV per atom in nine of ten, but about one magnetic run in fifty ended in another state."}, "notes": ["The moments are spins alone, and a site's is that within a sphere whose radius is about 0.4 of its atom's shortest bond.", "A label such as Ni2 counts that element's sites, in the structure's order.", "r²SCAN puts the magnetic metals Cr, Fe and Co too low in energy beside many of their compounds, so one that has been made can seem unstable, most of all where that element is among its competing phases.", "Plain r²SCAN's moments in the antiferromagnetic metals that we tested were about right where the measured ones are large, but 1 to 2 μB too high where those are about 2 μB or less. Plain r²SCAN also gives moments, small or large, to many metals that have no magnetic order."], "caution": "Some of these results are doubtful; see the notes after them.", "structure": {"cell": {"a": 4.059, "b": 4.95, "c": 4.333}, "sites": [["V", "1a", 0, 0, 0], ["Cr", "1d", 0.5, 0.5, 0.3151], ["Ni", "1b", 0, 0.5, 0.9897], ["Ni", "1c", 0.5, 0, 0.3268], ["Ni", "2g", 0, 0.2498, 0.4938], ["Ni", "2h", 0.5, 0.2511, 0.8205]], "relaxed_in": "r²SCAN", "starting_structure": "a guess, made by putting other elements into a structure that a learned potential had relaxed, and scaling its cell"}, "values": {"magnetic_order": "antiferromagnetic", "kind_of_order_is_decided_in_this_method": true, "net_moment_μB_per_formula_unit": 0.0, "site_moments_μB": {"Cr": [2.33, -2.33], "Ni2": [0.16, -0.16, 0.0], "Ni4": [0.05, -0.05]}, "list_of_orders": [{"order": "the ground state's order (spins opposed in all of the Cr–Cr pairs at 4.06 Å, all at 4.33 Å and half at 4.96 Å)", "energy_meV_per_magnetic_atom": -25}, {"order": "spins opposed in all of the Cr–Cr pairs at 4.06 Å, all at 4.33 Å and all at 4.96 Å", "energy_meV_per_magnetic_atom": -21}, {"order": "spins opposed in all of the Cr–Cr pairs at 4.06 Å, all at 4.33 Å and none at 4.96 Å", "energy_meV_per_magnetic_atom": -14.8}, {"order": "spins opposed in none of the Cr–Cr pairs at 4.06 Å, all at 4.33 Å and none at 4.96 Å", "energy_meV_per_magnetic_atom": -13.8}, {"order": "parallel spins on Cr with V opposed", "energy_meV_per_magnetic_atom": 0}]}, "ground_state": {"method": "r²SCAN", "program": "dft", "energy_above_hull_meV_per_atom": 24}, "notes_on_the_results": {"notes": ["By their coarse meshes of k-points, the list's energies can be several meV off.", "Spins are opposed in all of the Cr–Cr pairs at 4.06 Å and in all at 4.33 Å.", "This is the lowest state found from 11 collinear starts. The list's distances and energies, per Cr, are from rougher runs with fewer k-points, on the structure relaxed from parallel spins. With the two compared states relaxed and with the full k-points, this state lies 25 meV per Cr below the state whose large Cr spins are parallel. The list leaves out further states, from +23 up."]}}